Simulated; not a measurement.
{"formula": "VIrP", "space_group": "Pnma", "property": "magnetic ordering temperature, exchange couplings and magnons", "method": {"name": "r²SCAN linear response, with a classical Monte Carlo", "program": "The DFT code and UppASD 6.0.2"}, "notes": ["The spins are turned slightly, with all the electrons free to relax, and the energy is mapped on E = −Σ J e·e over pairs of unit vectors, so a positive J favours parallel spins.", "The magnons are from linear spin-wave theory without anisotropy.", "The Curie–Weiss temperature is much rougher than an ordering temperature, and can have the wrong sign where couplings compete.", "A coupling's neighbours are the number of such pairs that an atom of its first site has, on average.", "With the same couplings, quantum spins S would have mean-field and Curie–Weiss temperatures (S + 1)/S times as large as these classical ones.", "The values leave out spin–orbit coupling.", "The remaining notes are on the crystal's structure and ground state.", "The ground state's two gaps alone don't show whether spin–orbit coupling has inverted the bands.", "r²SCAN can choose the wrong magnetic order, or give one to a crystal that really has none."], "caution": "Some of these results are doubtful; see the notes after them.", "structure": {"cell": {"a": 6.172, "b": 3.766, "c": 6.973}, "sites": [["V", "4c", 0.028, 0.25, 0.1684], ["Ir", "4c", 0.1464, 0.25, 0.5666], ["P", "4c", 0.2585, 0.25, 0.8782]], "relaxed_in": "r²SCAN", "starting_structure": "a calculated one from the Alexandria database"}, "values": {"neel_temperature_K": 582, "mean_field_temperature_K": 864, "curie_weiss_temperature_K": -719, "model_keeps_the_order": true, "magnon_bandwidth_meV": 263, "fastest_magnon_speed_km_per_s": 75, "slowest_magnon_speed_km_per_s": 62, "mean_spins_with_what_they_induce_μB": {"V": 1.87}, "chief_couplings": [{"pair": "V–V", "distance_Å": 3.03, "neighbours": 2, "spins": "opposed", "J_meV": -66.2}, {"pair": "V–V", "distance_Å": 3.29, "neighbours": 2, "spins": "opposed", "J_meV": -23.1}, {"pair": "V–V", "distance_Å": 3.77, "neighbours": 2, "spins": "parallel", "J_meV": 6.6}, {"pair": "V–V", "distance_Å": 5.0, "neighbours": 2, "spins": "opposed", "J_meV": -7.2}, {"pair": "V–V", "distance_Å": 5.0, "neighbours": 4, "spins": "opposed", "J_meV": -1.6}, {"pair": "V–V", "distance_Å": 5.24, "neighbours": 4, "spins": "parallel", "J_meV": 1.4}, {"pair": "V–V", "distance_Å": 6.6, "neighbours": 2, "spins": "opposed", "J_meV": 3.5}, {"pair": "V–V", "distance_Å": 7.18, "neighbours": 6, "spins": "33% opposed", "J_meV": -1.6}]}, "ground_state": {"method": "r²SCAN", "program": "dft", "energy_above_hull_meV_per_atom": 0, "magnetic_order": "antiferromagnetic"}, "notes_on_the_results": {"notes": ["In this calculation it is an insulator, with a gap of 0.32 eV. That is judged on a k-mesh, between whose points so narrow a gap may close.", "All of one atom's couplings add up to: V +223 meV. In such a sum each counts as positive where it favours this order. The model fades them out between 7 and 14 Å, and each sum is of the faded ones, though the chief couplings are given whole. In the model, parallel spins lie 205 meV per spin above this order, with the structure held.", "In the model this order is stable against every small turn, so no spiral, canting or other order lies lower.", "The response is on a k-mesh of 250 points, with a smearing of 0.05 eV.", "The remaining notes are on the crystal's structure and ground state.", "Calculated moments can open a gap as narrow as this crystal's in one that is really a metal, as r²SCAN's do in TaSe₂, though a real gap may also be wider."]}, "run_times": {"this_property": ["r²SCAN single point (12 atoms, 90 k-points, spin-polarised, light settings): 38 s on 4 vCPUs (Intel Xeon).", "r²SCAN single point with exchange couplings (12 atoms, 250 k-points, spin-polarised): 4.1 min on 16 vCPUs (Intel Xeon).", "UppASD, classical Heisenberg Monte Carlo temperature scan with the model's ground state and spin waves (4 spins and 552 couplings per cell, supercells of some thousands of spins): 3.8 min on 2 vCPUs (AMD EPYC).", "Together these used 75 vCPU-minutes."]}}